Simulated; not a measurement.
{"material": "amorphous SiO₂/largely crystalline HfO₂ with an oxide layer of 75% Sm and 25% Ti", "family": "dipole layers between amorphous silica and largely crystalline hafnia", "design": {"dopant": "Ti", "codopant": "Sm", "share": 75}, "added_cations_1e14_per_cm2": {"Sm": 5.44, "Ti": 1.81}, "method": "Learned potentials made this structure. NEP89 quenched the two films, and PET-MAD relaxed them, and then, with every mass set to 25 u, melted the middle of the stack at 5000 K, held it at 3200 K for 4.5 ps, cooled it to 1400 K in 9 ps and then to 100 K, and relaxed it. r²SCAN in our DFT code at 500 eV (PAW, Γ point, dipole correction) then relaxed it for up to 12 steps, towards 0.12 eV/Å. Atoms tagged 0 stayed where the potentials put them, and those tagged 2 moved as one body. The undoped stacks' and crystalline oxides' values were calculated beforehand in our DFT code, with the same PAW files. A threshold shift is the vacuum step of a blank, which is the same stack with a layer of HfO₂, less this stack's. The learned potential is poor for open 4f shells, so it melted Y in place of Sm, and only the DFT relaxation tells the two apart. There Sm is trivalent, with its 4f electrons held in the core, so their levels are left out of the gap.", "check_against_measurements": "This method missed its check: for six elements, differences between mean shifts were 0.32 V off, where 0.25 was allowed and predicting no change gives 0.44. That supports a large change's direction, and not its size. The other quantities are unchecked. No measured shift was compared for Sm. Measured with Ti alone, in other stacks: about +0.25 V for 1 nm of its oxide (Maeng et al., Applied Physics Letters 96, 082905, 2010).", "limits": "There is no silicon channel, gate metal or fixed charge, and the layer was put at the interface by hand. The potentials have no explicit long-range electrostatics. PET-MAD's energies favour large dipoles more than r²SCAN's do, so it probably exaggerates differences between layers. The slab's free faces can set its gap. The melt's height is fixed by an assumed volume for each oxide, which the added thickness mostly repeats.", "note": "This is one small glass. Its step scatters from glass to glass by 0.6 to 1.2 V, depending on the layer, so only the mean of many is a prediction. A state's shares are as our DFT code divides it among the atoms, and another division would give other shares.", "caution": "Some of these results are doubtful; see the notes after them.", "zero_of_the_shifts": "The blank only adds HfO₂ to HfO₂, which should shift nothing, yet its vacuum step lies 0.26 ± 0.05 V from that of the stack with no layer, for an unknown cause. So the zero of these shifts is unsure by about that much, and those from the blank were mostly more negative than the measured ones.", "threshold_shift_of_all_cells_V": {"mean": -0.375, "standard_error": 0.073, "cells": 128, "mean_from_the_stack_with_no_layer": -0.11}, "r2SCAN": {"vacuum_step_hafnia_less_silica_eV": -1.211, "slab_gap_eV": 3.964, "highest_filled_state_shares": {"O": 0.95, "Si": 0.02, "Hf": 0.02, "Sm": 0.02, "Ti": 0.0}, "lowest_empty_state_shares": {"O": 0.23, "Si": 0.0, "Hf": 0.07, "Sm": 0.02, "Ti": 0.68}, "threshold_shift_V": -0.377, "largest_force_left_eV_per_angstrom": 0.072, "dopants": {"Sm": {"effective_coordination_number": 5.08, "oxygen_bond_angstrom": 2.291, "share_of_its_oxygens_on_Si": 0.24, "share_of_its_oxygens_on_Hf": 0.67}, "Ti": {"effective_coordination_number": 4.09, "oxygen_bond_angstrom": 1.851, "share_of_its_oxygens_on_Si": 0.11, "share_of_its_oxygens_on_Hf": 0.78}}, "Si_O_Si_bridges": 45, "oxygens_on_one_Si": 6, "O_O_bonds": 0}, "structure_from_the_learned_potentials": {"cell_angstrom": [10.5, 10.5, 29.0], "elements": "O Si O O Si O O O O O O O Si Si O O Si Si O O Si O O O O O O Si Si O Si Si O Si Si Si O Si O O O Si Si O O O O O Si Si O O Si Si O O O O O O Si O O O O Si O O O O Si O O O O Hf O O Hf O O O O O O O Hf O O O O O O Hf O O O O Hf O O O Hf Hf O O Hf Hf O O O O O O O O Hf O Hf O Hf Hf O Hf O Hf O Hf O Hf Hf O Hf O O Hf O Hf Hf O O Hf O Hf O Sm O O O Sm Sm O Sm O O O O O O O Sm O Ti Sm Ti", "tags": "111010100010011100000100100111111011000101011111000100100001010010110010122222112211112221212122112212111122211111121222122221212111212122211211111111111111111111111", "positions_angstrom": [[2.609, 5.226, 10.356], [1.98, 10.057, 13.043], [10.294, 1.752, 10.737], [10.174, 3.996, 5.124], [6.265, 1.362, 11.675], [6.128, 1.006, 5.602], [5.966, 10.344, 12.218], [4.032, 7.667, 8.225], [0.287, 7.834, 7.44], [8.171, 8.088, 7.789], [3.577, 9.766, 12.802], [9.475, 1.37, 5.515], [5.433, 10.312, 6.496], [3.147, 4.006, 9.401], [10.071, 8.552, 9.728], [8.72, 10.113, 11.212], [9.619, 8.668, 8.189], [2.504, 10.096, 6.758], [2.319, 4.42, 5.502], [2.261, 8.677, 5.955], [0.765, 8.012, 5.895], [6.882, 6.878, 9.91], [1.303, 0.606, 6.385], [10.314, 9.224, 5.284], [7.585, 6.946, 12.553], [5.412, 8.695, 6.178], [7.575, 3.194, 5.426], [2.242, 4.912, 11.95], [4.742, 9.29, 11.788], [5.736, 1.366, 10.149], [6.432, 6.682, 11.469], [8.82, 1.102, 10.715], [10.18, 4.15, 9.713], [4.936, 7.294, 6.921], [4.885, 3.888, 11.732], [0.637, 3.096, 10.48], [6.409, 2.52, 7.728], [6.594, 1.3, 8.789], [6.242, 6.45, 7.368], [1.99, 2.852, 9.574], [8.523, 5.543, 8.348], [0.69, 8.465, 10.925], [10.264, 0.127, 6.169], [8.141, 1.28, 9.242], [1.048, 3.79, 11.884], [1.686, 1.052, 13.66], [5.9, 5.154, 11.813], [5.262, 7.756, 11.922], [9.132, 2.937, 5.832], [0.816, 5.0, 5.756], [6.099, 10.469, 7.979], [1.216, 9.876, 11.616], [6.217, 2.586, 6.103], [9.75, 4.507, 8.221], [2.056, 7.937, 10.154], [9.269, 3.171, 7.436], [0.504, 5.069, 7.354], [4.152, 6.164, 6.044], [0.719, 6.55, 5.192], [4.253, 9.403, 10.255], [3.755, 4.588, 6.275], [4.542, 3.614, 10.167], [2.544, 9.824, 8.35], [3.454, 4.271, 7.839], [10.454, 7.745, 12.176], [7.463, 6.754, 8.361], [5.437, 2.513, 12.514], [7.787, 1.891, 11.749], [3.888, 0.28, 6.355], [4.923, 3.544, 5.776], [3.209, 8.654, 9.255], [9.679, 10.195, 7.632], [1.32, 1.847, 19.387], [2.819, 2.424, 21.856], [0.093, 2.416, 22.051], [4.223, 7.666, 22.346], [2.851, 0.667, 23.807], [8.103, 0.668, 23.808], [9.693, 4.456, 16.31], [4.094, 7.607, 20.235], [0.087, 5.912, 22.055], [8.097, 4.167, 23.822], [9.199, 9.551, 18.11], [4.082, 2.063, 17.831], [1.337, 9.643, 18.547], [4.062, 4.156, 20.304], [9.47, 4.163, 22.347], [2.847, 4.164, 23.817], [0.412, 0.661, 23.866], [4.608, 4.113, 16.093], [2.81, 5.91, 21.859], [6.514, 5.641, 18.817], [8.06, 5.91, 21.861], [8.204, 6.032, 19.743], [8.07, 2.426, 21.861], [0.093, 9.411, 22.047], [8.885, 4.173, 20.214], [4.046, 9.079, 18.103], [1.56, 2.415, 23.439], [8.1, 7.664, 23.812], [1.612, 7.308, 19.432], [5.658, 7.67, 23.876], [5.579, 7.497, 18.295], [0.025, 0.839, 18.41], [3.858, 0.538, 20.043], [9.236, 2.349, 17.994], [4.223, 4.167, 22.346], [6.812, 2.418, 23.443], [5.339, 9.415, 22.054], [6.574, 3.206, 18.396], [9.242, 0.679, 20.154], [0.576, 0.601, 16.425], [9.452, 6.027, 18.082], [2.259, 4.377, 18.48], [6.857, 7.791, 19.873], [0.408, 7.664, 23.871], [2.978, 5.256, 16.621], [5.663, 0.667, 23.869], [9.475, 7.662, 22.343], [5.656, 4.167, 23.875], [7.833, 9.532, 19.667], [4.229, 0.669, 22.342], [2.848, 7.664, 23.814], [6.807, 5.916, 23.446], [5.344, 2.419, 22.054], [7.976, 2.432, 19.566], [5.336, 5.918, 22.06], [2.866, 9.208, 19.764], [2.817, 9.414, 21.858], [2.947, 5.802, 19.747], [10.484, 7.826, 18.341], [6.689, 0.704, 19.42], [1.559, 9.411, 23.439], [4.025, 6.153, 18.114], [8.069, 9.414, 21.859], [3.121, 2.533, 19.486], [0.405, 4.162, 23.873], [9.48, 0.663, 22.341], [6.81, 9.416, 23.441], [3.875, 0.21, 16.038], [7.562, 4.423, 16.148], [1.556, 5.911, 23.443], [9.345, 7.762, 20.177], [5.181, 0.365, 17.87], [1.138, 4.904, 15.957], [8.728, 8.895, 12.886], [6.334, 1.037, 16.279], [9.263, 0.19, 14.312], [6.617, 9.235, 17.772], [2.327, 9.197, 16.305], [7.312, 6.378, 14.78], [0.431, 7.959, 16.482], [8.035, 10.073, 16.147], [3.551, 4.124, 12.587], [2.001, 6.126, 12.884], [9.391, 5.85, 14.955], [2.865, 7.015, 15.772], [1.505, 9.051, 14.217], [9.96, 2.856, 15.156], [6.067, 6.576, 16.564], [4.649, 1.969, 15.298], [7.778, 8.447, 14.879], [0.144, 1.257, 14.766], [0.88, 6.852, 14.496], [6.162, 4.573, 17.258]]}, "structure_after_r2SCAN": {"cell_angstrom": [10.5, 10.5, 29.0], "elements": "O Si O O Si O O O O O O O Si Si O O Si Si O O Si O O O O O O Si Si O Si Si O Si Si Si O Si O O O Si Si O O O O O Si Si O O Si Si O O O O O O Si O O O O Si O O O O Si O O O O Hf O O Hf O O O O O O O Hf O O O O O O Hf O O O O Hf O O O Hf Hf O O Hf Hf O O O O O O O O Hf O Hf O Hf Hf O Hf O Hf O Hf O Hf Hf O Hf O O Hf O Hf Hf O O Hf O Hf O Sm O O O Sm Sm O Sm O O O O O O O Sm O Ti Sm Ti", "tags": "111010100010011100000100100111111011000101011111000100100001010010110010122222112211112221212122112212111122211111121222122221212111212122211211111111111111111111111", "positions_angstrom": [[2.678, 5.21, 10.333], [1.934, 10.064, 12.942], [10.295, 1.773, 10.768], [10.174, 3.996, 5.124], [6.294, 1.328, 11.669], [6.128, 1.006, 5.602], [5.932, 10.342, 12.245], [4.032, 7.667, 8.225], [0.287, 7.834, 7.44], [8.171, 8.088, 7.789], [3.526, 9.709, 12.759], [9.475, 1.37, 5.515], [5.433, 10.312, 6.496], [3.169, 3.971, 9.39], [10.076, 8.498, 9.717], [8.621, 10.111, 11.025], [9.619, 8.668, 8.189], [2.504, 10.096, 6.758], [2.319, 4.42, 5.502], [2.261, 8.677, 5.955], [0.765, 8.012, 5.895], [6.817, 6.887, 9.864], [1.303, 0.606, 6.385], [10.314, 9.224, 5.284], [7.652, 6.919, 12.398], [5.412, 8.695, 6.178], [7.575, 3.194, 5.426], [2.314, 4.913, 11.923], [4.735, 9.27, 11.785], [5.749, 1.326, 10.155], [6.423, 6.674, 11.421], [8.816, 1.13, 10.67], [10.191, 4.157, 9.711], [4.936, 7.294, 6.921], [4.906, 3.856, 11.691], [0.643, 3.114, 10.495], [6.409, 2.52, 7.728], [6.594, 1.3, 8.789], [6.242, 6.45, 7.368], [1.997, 2.839, 9.598], [8.523, 5.543, 8.348], [0.743, 8.372, 10.85], [10.264, 0.127, 6.169], [8.146, 1.388, 9.212], [1.056, 3.857, 11.88], [1.72, 1.078, 13.53], [5.88, 5.152, 11.793], [5.278, 7.747, 11.938], [9.132, 2.937, 5.832], [0.816, 5.0, 5.756], [6.099, 10.469, 7.979], [1.155, 9.829, 11.528], [6.217, 2.586, 6.103], [9.75, 4.507, 8.221], [2.109, 7.886, 10.101], [9.269, 3.171, 7.436], [0.504, 5.069, 7.354], [4.152, 6.164, 6.044], [0.719, 6.55, 5.192], [4.281, 9.395, 10.245], [3.755, 4.588, 6.275], [4.577, 3.568, 10.131], [2.544, 9.824, 8.35], [3.454, 4.271, 7.839], [10.56, 7.568, 12.065], [7.463, 6.754, 8.361], [5.476, 2.501, 12.493], [7.805, 1.877, 11.757], [3.888, 0.28, 6.355], [4.923, 3.544, 5.776], [3.237, 8.661, 9.238], [9.679, 10.195, 7.632], [1.305, 1.871, 19.203], [2.81, 2.417, 21.714], [0.084, 2.408, 21.908], [4.214, 7.658, 22.204], [2.842, 0.66, 23.664], [8.094, 0.66, 23.665], [9.642, 4.427, 16.243], [4.09, 7.603, 20.094], [0.078, 5.905, 21.913], [8.088, 4.159, 23.679], [9.182, 9.527, 18.025], [4.058, 2.098, 17.686], [1.3, 9.652, 18.435], [4.048, 4.157, 20.162], [9.461, 4.155, 22.204], [2.838, 4.157, 23.674], [0.403, 0.654, 23.723], [4.583, 4.163, 15.946], [2.802, 5.903, 21.716], [6.467, 5.654, 18.74], [8.051, 5.903, 21.718], [8.185, 6.019, 19.612], [8.061, 2.419, 21.718], [0.085, 9.403, 21.905], [8.885, 4.168, 20.073], [4.02, 9.09, 17.98], [1.552, 2.408, 23.296], [8.091, 7.656, 23.669], [1.613, 7.321, 19.278], [5.65, 7.663, 23.734], [5.549, 7.518, 18.209], [-0.008, 0.836, 18.298], [3.835, 0.544, 19.903], [9.188, 2.341, 17.85], [4.214, 4.159, 22.203], [6.803, 2.411, 23.301], [5.331, 9.408, 21.912], [6.519, 3.226, 18.347], [9.239, 0.682, 20.025], [0.438, 0.58, 16.285], [9.42, 6.006, 17.948], [2.229, 4.382, 18.362], [6.854, 7.797, 19.758], [0.4, 7.656, 23.728], [2.94, 5.247, 16.503], [5.654, 0.659, 23.726], [9.466, 7.654, 22.201], [5.647, 4.159, 23.732], [7.797, 9.542, 19.547], [4.22, 0.661, 22.2], [2.839, 7.656, 23.671], [6.798, 5.908, 23.304], [5.335, 2.412, 21.911], [7.951, 2.435, 19.444], [5.327, 5.911, 21.917], [2.852, 9.203, 19.625], [2.808, 9.406, 21.715], [2.924, 5.795, 19.609], [10.454, 7.816, 18.228], [6.68, 0.717, 19.301], [1.551, 9.404, 23.296], [3.994, 6.154, 17.981], [8.06, 9.406, 21.716], [3.113, 2.531, 19.351], [0.397, 4.155, 23.73], [9.471, 0.655, 22.198], [6.801, 9.408, 23.298], [3.905, 0.224, 15.922], [7.504, 4.383, 16.107], [1.547, 5.903, 23.3], [9.338, 7.731, 20.05], [5.159, 0.39, 17.699], [1.095, 4.847, 15.873], [8.848, 8.879, 12.759], [6.336, 1.095, 16.158], [9.262, 0.283, 14.09], [6.578, 9.257, 17.664], [2.297, 9.197, 16.191], [7.209, 6.335, 14.638], [0.324, 7.954, 16.358], [8.101, 10.139, 16.021], [3.563, 4.018, 12.548], [2.237, 6.167, 12.83], [9.321, 5.765, 14.86], [2.8, 7.0, 15.666], [1.346, 9.091, 14.083], [9.924, 2.864, 15.028], [6.035, 6.592, 16.497], [4.648, 2.022, 15.065], [7.784, 8.449, 14.743], [0.136, 1.294, 14.617], [0.812, 6.795, 14.349], [6.104, 4.582, 17.194]]}, "notes_on_the_results": {"known_limit": "Where our DFT code holds a lanthanide's 4f shell in the core, it uses pslibrary's PAW files with an added f projector. That projector was set by agreement with VASP, so a repeat in VASP isn't wholly independent. "}, "run_times": ["melt and quench of 2 cells with the learned potential PET-MAD, 64 runs (165 atoms): 2,816 to 5,030 s each on 4 vCPUs (AMD EPYC, Intel Xeon).", "r²SCAN relaxation in our DFT code, 128 runs (165 atoms): 167 to 1,316 s each on 16 vCPUs (AMD EPYC, Intel Xeon).", "HSE06 single point in our DFT code, 4 runs (165 atoms): 504 to 948 s each on 16 vCPUs (AMD EPYC, Intel Xeon)."]}